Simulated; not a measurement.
{"material": "Li(110) on Ta₂B(101) (CuAl₂ structure)", "family": "metal films on borides", "design": {"metal": "Li(110)", "substrate": "Ta2B(101)"}, "interface": "Li(110) on Ta₂B(101) (CuAl₂ structure)", "metal_structure": "bcc", "model": "A clean film on a clean face, at 0 K. It is strained to a common cell with at least six of its atoms to a layer, and never to a smaller one or a multiple of that, even where the two lattices match, so it usually meets the face at many different sites. The work of adhesion is the work to part them, or twice the metal's surface energy if that is less. The contact angle follows from it by the Young–Dupré equation.", "method": "r²SCAN+rVV10 with PAW at 450 eV, in the DFT code. The learned potential PET-MAD searched for the face's reconstruction and the film's placing, and DFT relaxed the lowest that it found, with the ceramic's lower half held and the film's outer layers rigid. There is no dipole correction. Each material's crystal and surface energy, and an insulator's band edges, were calculated once beforehand, and aren't among this design's timed runs.", "check_against_measurements": {"summary": "The work of adhesion was compared with published wetting, mostly read at second hand (Samsonov 1973, Passerone 2006 and 2007, and others). Nearly all is of liquid drops, whose works were divided by 0.78, the median ratio of the liquids' measured tensions to the calculated surface energies. On 18 pairs, changes were 1.21 J/m² off, against 1.36 for predicting none. All 18 were calculated to wet fully, though 13 were measured at over 90°, perhaps on oxidised faces. Each value is then twice the metal's surface energy, whatever the substrate. With one disputed pair, Cu on TiB₂, the method is no better than predicting no change. The height is unchecked. Those pairs are all on TiB₂, ZrB₂ and HfB₂, so the other borides are unchecked, as are films of Sb, Bi and compounds.", "properties": {"work of adhesion": {"bar": "missed, with an error in a change of 1.21 J/m² where at most 0.45 was allowed, and 55% of signs right where 80% were needed", "least_change_taken_as_resolved": "1.3 J/m²"}}}, "caution": "Some of these results are doubtful; see the notes after them.", "work_of_adhesion_J_per_m2": 1.1, "work_to_part_J_per_m2": 2.32, "work_to_part_before_sides_relax_J_per_m2": 2.71, "work_to_part_by_PET_MAD_J_per_m2": 2.19, "given_back_as_sides_relax_J_per_m2": {"film": 0.36, "ceramic": 0.04}, "contact_angle_degrees": 0, "metal_surface_energy_J_per_m2": 0.55, "ceramic_surface_energy_mean_of_both_faces_J_per_m2": 3.65, "first_layer_above_highest_ceramic_atom_angstrom": 1.72, "first_layer_to_nearest_ceramic_atom": {"Li–Ta": {"least_angstrom": 2.73, "mean_angstrom": 2.84, "film_atoms": 8, "film_atoms_near_the_least": 8, "near_means_within_angstrom": 0.35}, "Li–B": {"least_angstrom": 2.31, "mean_angstrom": 2.75, "film_atoms": 8, "film_atoms_near_the_least": 5, "near_means_within_angstrom": 0.35}}, "in_the_top_angstrom_of_a_cell_of_the_bare_face": "2 Ta and 1 B", "area_angstrom2": 65.3, "film_principal_strains": [0.018, -0.0598], "angle_as_laid_between_film_shortest_in_plane_bond_and_face_shortest_repeat_degrees": 34.5, "k_mesh": [5, 2, 1], "crystals": ["Ta₂B is indexed in I4/mcm, with a = 5.775 Å, c = 4.853 Å, as DFT relaxed it. It started from the Crystallography Open Database's entry 1511330, which PET-MAD relaxed first."], "structure_relaxed_by_PET_MAD": {"cell_angstrom": [[4.75, 0.0, 0.0], [1.032, 13.757, 0.0], [0.0, 0.0, 30.024]], "elements": ["Ta", "Ta", "Ta", "B", "B", "B", "Ta", "Ta", "Ta", "Ta", "Ta", "Ta", "B", "B", "B", "Ta", "Ta", "Ta", "Ta", "Ta", "Ta", "B", "B", "B", "Ta", "Ta", "Ta", "Ta", "Ta", "Ta", "B", "B", "B", "Ta", "Ta", "Ta", "Ta", "Ta", "Ta", "B", "B", "B", "Ta", "Ta", "Ta", "Ta", "Ta", "Ta", "B", "B", "B", "Ta", "Ta", "Ta", "Li", "Li", "Li", "Li", "Li", "Li", "Li", "Li", "Li", "Li", "Li", "Li", "Li", "Li", "Li", "Li", "Li", "Li", "Li", "Li", "Li", "Li", "Li", "Li", "Li", "Li", "Li", "Li", "Li", "Li", "Li", "Li"], "positions_angstrom": [[2.738, 3.954, 5.5], [1.499, 8.539, 5.5], [5.01, 13.125, 5.5], [0.295, 3.438, 5.976], [3.806, 8.023, 5.976], [2.567, 12.609, 5.976], [1.56, 1.172, 6.018], [5.071, 5.758, 6.018], [3.832, 10.343, 6.018], [3.934, 1.755, 7.234], [2.695, 6.34, 7.234], [1.456, 10.926, 7.234], [4.07, 4.171, 7.446], [2.831, 8.757, 7.446], [1.592, 13.342, 7.446], [1.626, 3.683, 7.908], [5.137, 8.269, 7.908], [3.898, 12.854, 7.908], [1.497, 1.217, 9.08], [5.008, 5.802, 9.08], [3.769, 10.388, 9.08], [3.834, 0.708, 9.565], [2.595, 5.293, 9.565], [1.355, 9.879, 9.565], [3.889, 3.084, 9.727], [2.649, 7.669, 9.727], [1.41, 12.255, 9.727], [1.48, 3.633, 11.012], [4.998, 8.216, 11.019], [3.753, 12.801, 11.019], [2.807, 1.444, 11.103], [1.574, 6.031, 11.108], [5.082, 10.616, 11.108], [0.372, 0.974, 11.635], [3.892, 5.556, 11.635], [2.651, 10.145, 11.638], [3.71, 3.089, 12.798], [2.508, 7.674, 12.815], [1.244, 12.264, 12.814], [1.263, 2.614, 13.333], [4.815, 7.191, 13.35], [3.555, 11.786, 13.349], [2.631, 0.456, 13.464], [1.428, 5.038, 13.468], [4.92, 9.62, 13.467], [0.222, 1.019, 14.765], [3.81, 5.561, 14.766], [2.515, 10.174, 14.75], [0.265, 3.37, 14.769], [3.827, 7.928, 14.826], [2.554, 12.532, 14.809], [2.605, 2.832, 15.264], [1.463, 7.416, 15.273], [4.931, 12.005, 15.292], [2.17, 9.021, 17.634], [4.66, 9.502, 16.483], [2.541, 11.766, 17.108], [5.614, 14.073, 17.661], [3.415, 14.123, 16.479], [5.752, 16.785, 17.027], [2.538, 18.798, 16.646], [4.008, 6.92, 17.203], [1.971, 6.649, 19.336], [4.595, 8.505, 19.646], [2.416, 10.389, 19.905], [4.868, 11.546, 18.739], [2.999, 13.552, 19.672], [5.484, 15.478, 19.94], [3.224, 16.583, 18.71], [5.426, 18.617, 19.443], [2.415, 8.508, 22.067], [4.919, 10.228, 22.067], [2.673, 11.947, 22.067], [5.177, 13.667, 22.067], [2.931, 15.386, 22.067], [5.435, 17.106, 22.067], [3.189, 18.826, 22.067], [4.661, 6.788, 22.067], [2.286, 6.788, 24.524], [4.79, 8.508, 24.524], [2.544, 10.228, 24.524], [5.048, 11.947, 24.524], [2.802, 13.667, 24.524], [5.306, 15.386, 24.524], [3.06, 17.106, 24.524], [5.564, 18.825, 24.524]]}, "structure_relaxed_by_DFT": {"cell_angstrom": [[4.75, 0.0, 0.0], [1.032, 13.757, 0.0], [0.0, 0.0, 30.024]], "elements": ["Ta", "Ta", "Ta", "B", "B", "B", "Ta", "Ta", "Ta", "Ta", "Ta", "Ta", "B", "B", "B", "Ta", "Ta", "Ta", "Ta", "Ta", "Ta", "B", "B", "B", "Ta", "Ta", "Ta", "Ta", "Ta", "Ta", "B", "B", "B", "Ta", "Ta", "Ta", "Ta", "Ta", "Ta", "B", "B", "B", "Ta", "Ta", "Ta", "Ta", "Ta", "Ta", "B", "B", "B", "Ta", "Ta", "Ta", "Li", "Li", "Li", "Li", "Li", "Li", "Li", "Li", "Li", "Li", "Li", "Li", "Li", "Li", "Li", "Li", "Li", "Li", "Li", "Li", "Li", "Li", "Li", "Li", "Li", "Li", "Li", "Li", "Li", "Li", "Li", "Li"], "positions_angstrom": [[2.738, 3.954, 5.5], [1.499, 8.539, 5.5], [5.01, 13.125, 5.5], [0.295, 3.438, 5.976], [3.806, 8.023, 5.976], [2.567, 12.609, 5.976], [1.56, 1.172, 6.018], [5.071, 5.758, 6.018], [3.832, 10.343, 6.018], [3.934, 1.755, 7.234], [2.695, 6.34, 7.234], [1.456, 10.926, 7.234], [4.07, 4.171, 7.446], [2.831, 8.757, 7.446], [1.592, 13.342, 7.446], [1.626, 3.683, 7.908], [5.137, 8.269, 7.908], [3.898, 12.854, 7.908], [1.497, 1.217, 9.08], [5.008, 5.802, 9.08], [3.769, 10.388, 9.08], [3.834, 0.708, 9.565], [2.595, 5.293, 9.565], [1.355, 9.879, 9.565], [3.889, 3.084, 9.727], [2.649, 7.669, 9.727], [1.41, 12.255, 9.727], [1.483, 3.645, 10.991], [4.999, 8.227, 10.996], [3.756, 12.812, 10.997], [2.784, 1.464, 11.122], [1.549, 6.053, 11.124], [5.06, 10.637, 11.122], [0.35, 0.958, 11.617], [3.867, 5.544, 11.616], [2.628, 10.131, 11.616], [3.751, 3.08, 12.787], [2.539, 7.669, 12.792], [1.283, 12.254, 12.797], [1.292, 2.592, 13.29], [4.826, 7.168, 13.294], [3.578, 11.759, 13.302], [2.651, 0.414, 13.442], [1.437, 5.001, 13.447], [4.936, 9.582, 13.443], [0.235, 1.0, 14.707], [3.807, 5.557, 14.708], [2.52, 10.162, 14.7], [0.294, 3.349, 14.743], [3.839, 7.911, 14.774], [2.576, 12.516, 14.769], [2.629, 2.801, 15.235], [1.462, 7.385, 15.234], [4.94, 11.965, 15.262], [2.17, 9.06, 17.614], [4.64, 9.455, 16.43], [2.538, 11.76, 17.054], [5.648, 14.04, 17.617], [3.418, 14.095, 16.42], [5.807, 16.71, 17.002], [2.511, 18.778, 16.592], [3.967, 6.893, 17.152], [1.989, 6.662, 19.329], [4.584, 8.484, 19.621], [2.406, 10.391, 19.903], [4.873, 11.496, 18.732], [3.037, 13.537, 19.614], [5.51, 15.455, 19.899], [3.257, 16.619, 18.772], [5.428, 18.606, 19.395], [2.414, 8.513, 22.036], [4.918, 10.232, 22.036], [2.672, 11.952, 22.036], [5.176, 13.671, 22.036], [2.93, 15.391, 22.036], [5.434, 17.111, 22.036], [3.188, 18.83, 22.036], [4.66, 6.793, 22.036], [2.285, 6.793, 24.492], [4.789, 8.513, 24.492], [2.543, 10.232, 24.492], [5.047, 11.952, 24.492], [2.801, 13.671, 24.492], [5.305, 15.391, 24.492], [3.059, 17.111, 24.492], [5.563, 18.83, 24.492]]}, "work_of_adhesion_is_capped": "The calculated work to part is larger than the metal's own work of cohesion, so the work of adhesion is the latter. The work to part is the interface's, and a margin of under about 0.1 J/m² doesn't settle which would break first.", "notes_on_the_results": {"warnings": ["The first layer's atoms have moved sideways against one another by 0.7 Å in rms, so that layer has turned or rearranged under the rest of the film, and the results are for that structure. In PET-MAD this placing takes 2.19 J/m² to part, against a median of 2.19 for all 16."]}, "run_times": ["search of a film's placings with PET-MAD (86 atoms): 77 s on 16 vCPUs (AMD EPYC).", "r²SCAN+rVV10 relaxation of a slab, 5 runs (32 to 86 atoms): 34 to 217 s each on 16 vCPUs (Intel Xeon)."]}